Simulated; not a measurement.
{"material": "amorphous Ca₂Ta₂O₇ on 4H-SiC", "family": "amorphous insulators on GaN and silicon carbide", "design": {"channel": "4H-SiC", "host": "Ta", "guest": "Ca", "share": 0.5, "nitrogen": 0}, "what": "one periodic stack of amorphous Ca₂Ta₂O₇ and 4H-SiC(0001), with two interfaces", "formula": "Ca18Ta18C120H24O75Si120", "method": "Quenched from the melt with the learned potential PET-MAD, and partly relaxed in r²SCAN with the channel's inner planes held. The barriers use this stack's line-up, HSE06 edges for the channel, and dielectric-dependent PBE0 edges for the vibrating glass. The channel is two mirrored halves, whose backs are capped with hydrogen and face each other across a gap.", "check_against_measurements": {"summary": "Barriers for holes were compared with 18 photoemission values from three groups, mostly of simple oxides on GaN. A change of insulator within one group's values was 0.63 eV off, against 1.03 eV for predicting no change, but among the metal oxides alone it was hardly better than predicting no change. Barriers for electrons failed the same check (1.6 eV off, no better than no change), and oxynitrides, the interface's own dipole and the other properties are unchecked.", "properties": {"barrier for holes": {"bar": "missed, with an error in a change of 0.63 eV, where 0.5 was allowed and predicting no change gives 1.03", "least_change_taken_as_resolved": "0.65 eV"}}, "failed": {"barrier for electrons": "an error in a change of 1.63 eV, against a bar of 0.50 and 1.60 for predicting no change"}}, "known_limit": "Against 12 measured cases on GaN and SiC, ten of this method's conduction edges were within about 0.8 eV, as often high as low. MgO's was about 3 eV too low, and that of an oxide of Al and Ti 1.5 eV too high. So a change in the barrier for electrons between insulators was no better than predicting none.", "caveats": ["By our own rule, a cell is partly crystallised if its cations' strongest Bragg peak is over half a perfect crystal's. Glassy ones have 0.15 to 0.4 of it, and some lie between.", "The hybrid's gaps of these glasses can miss those of real films by about 2 eV either way. Silica's is 9.9 eV against a measured 8.9 (Afanas'ev and Stesmans, 2000), and MgO's barriers on GaN are 2.3 eV for holes and 0.1 for electrons, against a measured 1.2 and 2.8 (Supardan and colleagues, 2019)."], "quench_ps": 13.8, "partly_crystallised": false, "strongest_bragg_peak_of_the_cations": 0.188, "barriers_ev": {"electrons": 0.078, "holes": 3.127}, "r2scan_gap_at_one_k_point_ev": 1.575, "largest_force_left_ev_angstrom": 0.323, "structure_from_learned_potential": {"lattice_angstrom": [[9.228, 5.328, 0.0], [-9.228, 5.328, 0.0], [0.0, 0.0, 47.161]], "sites_fractional": [["Si", 0.994, 0.5005, 0.5797], ["Si", 0.1654, 0.8382, 0.5819], ["Si", 0.9965, 0.003, 0.58], ["Si", 0.165, 0.3433, 0.5821], ["Si", 0.3356, 0.673, 0.5829], ["Si", 0.3356, 0.1693, 0.5804], ["Si", 0.5003, 0.5039, 0.5822], ["Si", 0.6665, 0.8337, 0.5835], ["Si", 0.5004, 0.0033, 0.5808], ["Si", 0.6645, 0.3384, 0.5804], ["Si", 0.8381, 0.6757, 0.5815], ["Si", 0.8344, 0.171, 0.5811], ["C", 0.1649, 0.6696, 0.5691], ["C", 0.3329, 0.0014, 0.5677], ["C", 0.1675, 0.1725, 0.5691], ["C", 0.3344, 0.5058, 0.5683], ["C", 0.5018, 0.8375, 0.5684], ["C", 0.4991, 0.3362, 0.5674], ["C", 0.6679, 0.6698, 0.5683], ["C", 0.8303, 0.0029, 0.5681], ["C", 0.667, 0.1712, 0.568], ["C", 0.8303, 0.5042, 0.5674], ["C", 0.0026, 0.8394, 0.5669], ["C", 0.9979, 0.336, 0.567], ["Si", 0.1666, 0.6674, 0.5283], ["Si", 0.3328, 0.9997, 0.5277], ["Si", 0.167, 0.168, 0.5282], ["Si", 0.3337, 0.5014, 0.5284], ["Si", 0.5005, 0.8336, 0.5283], ["Si", 0.4999, 0.3341, 0.5276], ["Si", 0.6666, 0.6673, 0.5284], ["Si", 0.8321, 0.0001, 0.528], ["Si", 0.6668, 0.1673, 0.5278], ["Si", 0.8323, 0.5007, 0.5276], ["Si", 0.0005, 0.8341, 0.5275], ["Si", 0.9998, 0.3335, 0.5275], ["C", 0.1667, 0.5, 0.5145], ["C", 0.3333, 0.8333, 0.5145], ["C", 0.1667, 1.0, 0.5145], ["C", 0.3333, 0.3333, 0.5145], ["C", 0.5, 0.6667, 0.5145], ["C", 0.5, 0.1667, 0.5145], ["C", 0.6667, 0.5, 0.5145], ["C", 0.8333, 0.8333, 0.5145], ["C", 0.6667, 1.0, 0.5145], ["C", 0.8333, 0.3333, 0.5145], ["C", 0.0, 0.6667, 0.5145], ["C", 0.0, 0.1667, 0.5145], ["Si", 0.1667, 0.5, 0.4743], ["Si", 0.3333, 0.8333, 0.4743], ["Si", 0.1667, 1.0, 0.4743], ["Si", 0.3333, 0.3333, 0.4743], ["Si", 0.5, 0.6667, 0.4743], ["Si", 0.5, 0.1667, 0.4743], ["Si", 0.6667, 0.5, 0.4743], ["Si", 0.8333, 0.8333, 0.4743], ["Si", 0.6667, 1.0, 0.4743], ["Si", 0.8333, 0.3333, 0.4743], ["Si", 0.0, 0.6667, 0.4743], ["Si", 0.0, 0.1667, 0.4743], ["C", 0.1667, 0.6667, 0.4609], ["C", 0.3333, 0.0, 0.4609], ["C", 0.1667, 0.1667, 0.4609], ["C", 0.3333, 0.5, 0.4609], ["C", 0.5, 0.8333, 0.4609], ["C", 0.5, 0.3333, 0.4609], ["C", 0.6667, 0.6667, 0.4609], ["C", 0.8333, 0.0, 0.4609], ["C", 0.6667, 0.1667, 0.4609], ["C", 0.8333, 0.5, 0.4609], ["C", 0.0, 0.8333, 0.4609], ["C", 0.0, 0.3333, 0.4609], ["Si", 0.1667, 0.6667, 0.4209], ["Si", 0.3333, 0.0, 0.4209], ["Si", 0.1667, 0.1667, 0.4209], ["Si", 0.3333, 0.5, 0.4209], ["Si", 0.5, 0.8333, 0.4209], ["Si", 0.5, 0.3333, 0.4209], ["Si", 0.6667, 0.6667, 0.4209], ["Si", 0.8333, 0.0, 0.4209], ["Si", 0.6667, 0.1667, 0.4209], ["Si", 0.8333, 0.5, 0.4209], ["Si", 0.0, 0.8333, 0.4209], ["Si", 0.0, 0.3333, 0.4209], ["C", 1.0, 0.5, 0.4077], ["C", 0.1667, 0.8333, 0.4077], ["C", 0.0, 0.0, 0.4077], ["C", 0.1667, 0.3333, 0.4077], ["C", 0.3333, 0.6667, 0.4077], ["C", 0.3333, 0.1667, 0.4077], ["C", 0.5, 0.5, 0.4077], ["C", 0.6667, 0.8333, 0.4077], ["C", 0.5, 1.0, 0.4077], ["C", 0.6667, 0.3333, 0.4077], ["C", 0.8333, 0.6667, 0.4077], ["C", 0.8333, 0.1667, 0.4077], ["Si", 1.0, 0.5, 0.3675], ["Si", 0.1667, 0.8333, 0.3675], ["Si", 0.0, 0.0, 0.3675], ["Si", 0.1667, 0.3333, 0.3675], ["Si", 0.3333, 0.6667, 0.3675], ["Si", 0.3333, 0.1667, 0.3675], ["Si", 0.5, 0.5, 0.3675], ["Si", 0.6667, 0.8333, 0.3675], ["Si", 0.5, 1.0, 0.3675], ["Si", 0.6667, 0.3333, 0.3675], ["Si", 0.8333, 0.6667, 0.3675], ["Si", 0.8333, 0.1667, 0.3675], ["C", 0.1667, 0.6667, 0.3541], ["C", 0.3333, 0.0, 0.3541], ["C", 0.1667, 0.1667, 0.3541], ["C", 0.3333, 0.5, 0.3541], ["C", 0.5, 0.8333, 0.3541], ["C", 0.5, 0.3333, 0.3541], ["C", 0.6667, 0.6667, 0.3541], ["C", 0.8333, 0.0, 0.3541], ["C", 0.6667, 0.1667, 0.3541], ["C", 0.8333, 0.5, 0.3541], ["C", 0.0, 0.8333, 0.3541], ["C", 0.0, 0.3333, 0.3541], ["H", 0.1667, 0.6667, 0.3315], ["H", 0.3333, 0.0, 0.3315], ["H", 0.1667, 0.1667, 0.3315], ["H", 0.3333, 0.5, 0.3315], ["H", 0.5, 0.8333, 0.3315], ["H", 0.5, 0.3333, 0.3315], ["H", 0.6667, 0.6667, 0.3315], ["H", 0.8333, 0.0, 0.3315], ["H", 0.6667, 0.1667, 0.3315], ["H", 0.8333, 0.5, 0.3315], ["H", 0.0, 0.8333, 0.3315], ["H", 0.0, 0.3333, 0.3315], ["Si", 0.0019, 0.5063, 0.9979], ["Si", 0.1683, 0.8367, 0.9982], ["Si", 0.9977, 0.0086, 0.9987], ["Si", 0.1662, 0.3375, 0.0092], ["Si", 0.3337, 0.6697, 0.9992], ["Si", 0.337, 0.1664, 0.9985], ["Si", 0.4955, 0.4956, 0.9981], ["Si", 0.6671, 0.8389, 0.999], ["Si", 0.4989, 0.9992, 0.9986], ["Si", 0.6633, 0.3322, 0.9998], ["Si", 0.8324, 0.671, 0.998], ["Si", 0.8291, 0.1683, 0.0012], ["C", 0.167, 0.6693, 0.0129], ["C", 0.3328, 0.0008, 0.0132], ["C", 0.1682, 0.1697, 0.0128], ["C", 0.3341, 0.5034, 0.014], ["C", 0.5001, 0.8337, 0.0131], ["C", 0.4979, 0.3338, 0.0135], ["C", 0.6631, 0.6675, 0.0116], ["C", 0.8325, 0.0028, 0.0138], ["C", 0.6645, 0.1672, 0.014], ["C", 0.8336, 0.5029, 0.0123], ["C", 0.0002, 0.8401, 0.0118], ["C", 0.9982, 0.3368, 0.0134], ["Si", 0.1667, 0.6679, 0.0527], ["Si", 0.3337, 0.0001, 0.0528], ["Si", 0.1672, 0.1657, 0.0538], ["Si", 0.3348, 0.5017, 0.0542], ["Si", 0.5001, 0.8338, 0.0529], ["Si", 0.5001, 0.3334, 0.053], ["Si", 0.6661, 0.6665, 0.0523], ["Si", 0.8324, 0.9993, 0.0534], ["Si", 0.6654, 0.1661, 0.0533], ["Si", 0.8336, 0.5012, 0.0525], ["Si", 0.9998, 0.8343, 0.0523], ["Si", 0.9987, 0.3344, 0.0542], ["C", 0.1667, 0.5, 0.0666], ["C", 0.3333, 0.8333, 0.0666], ["C", 0.1667, 1.0, 0.0666], ["C", 0.3333, 0.3333, 0.0666], ["C", 0.5, 0.6667, 0.0666], ["C", 0.5, 0.1667, 0.0666], ["C", 0.6667, 0.5, 0.0666], ["C", 0.8333, 0.8333, 0.0666], ["C", 0.6667, 1.0, 0.0666], ["C", 0.8333, 0.3333, 0.0666], ["C", 0.0, 0.6667, 0.0666], ["C", 0.0, 0.1667, 0.0666], ["Si", 0.1667, 0.5, 0.1068], ["Si", 0.3333, 0.8333, 0.1068], ["Si", 0.1667, 1.0, 0.1068], ["Si", 0.3333, 0.3333, 0.1068], ["Si", 0.5, 0.6667, 0.1068], ["Si", 0.5, 0.1667, 0.1068], ["Si", 0.6667, 0.5, 0.1068], ["Si", 0.8333, 0.8333, 0.1068], ["Si", 0.6667, 1.0, 0.1068], ["Si", 0.8333, 0.3333, 0.1068], ["Si", 0.0, 0.6667, 0.1068], ["Si", 0.0, 0.1667, 0.1068], ["C", 0.1667, 0.6667, 0.1201], ["C", 0.3333, 0.0, 0.1201], ["C", 0.1667, 0.1667, 0.1201], ["C", 0.3333, 0.5, 0.1201], ["C", 0.5, 0.8333, 0.1201], ["C", 0.5, 0.3333, 0.1201], ["C", 0.6667, 0.6667, 0.1201], ["C", 0.8333, 0.0, 0.1201], ["C", 0.6667, 0.1667, 0.1201], ["C", 0.8333, 0.5, 0.1201], ["C", 0.0, 0.8333, 0.1201], ["C", 0.0, 0.3333, 0.1201], ["Si", 0.1667, 0.6667, 0.1602], ["Si", 0.3333, 0.0, 0.1602], ["Si", 0.1667, 0.1667, 0.1602], ["Si", 0.3333, 0.5, 0.1602], ["Si", 0.5, 0.8333, 0.1602], ["Si", 0.5, 0.3333, 0.1602], ["Si", 0.6667, 0.6667, 0.1602], ["Si", 0.8333, 0.0, 0.1602], ["Si", 0.6667, 0.1667, 0.1602], ["Si", 0.8333, 0.5, 0.1602], ["Si", 0.0, 0.8333, 0.1602], ["Si", 0.0, 0.3333, 0.1602], ["C", 1.0, 0.5, 0.1734], ["C", 0.1667, 0.8333, 0.1734], ["C", 0.0, 0.0, 0.1734], ["C", 0.1667, 0.3333, 0.1734], ["C", 0.3333, 0.6667, 0.1734], ["C", 0.3333, 0.1667, 0.1734], ["C", 0.5, 0.5, 0.1734], ["C", 0.6667, 0.8333, 0.1734], ["C", 0.5, 1.0, 0.1734], ["C", 0.6667, 0.3333, 0.1734], ["C", 0.8333, 0.6667, 0.1734], ["C", 0.8333, 0.1667, 0.1734], ["Si", 1.0, 0.5, 0.2136], ["Si", 0.1667, 0.8333, 0.2136], ["Si", 0.0, 0.0, 0.2136], ["Si", 0.1667, 0.3333, 0.2136], ["Si", 0.3333, 0.6667, 0.2136], ["Si", 0.3333, 0.1667, 0.2136], ["Si", 0.5, 0.5, 0.2136], ["Si", 0.6667, 0.8333, 0.2136], ["Si", 0.5, 1.0, 0.2136], ["Si", 0.6667, 0.3333, 0.2136], ["Si", 0.8333, 0.6667, 0.2136], ["Si", 0.8333, 0.1667, 0.2136], ["C", 0.1667, 0.6667, 0.2269], ["C", 0.3333, 0.0, 0.2269], ["C", 0.1667, 0.1667, 0.2269], ["C", 0.3333, 0.5, 0.2269], ["C", 0.5, 0.8333, 0.2269], ["C", 0.5, 0.3333, 0.2269], ["C", 0.6667, 0.6667, 0.2269], ["C", 0.8333, 0.0, 0.2269], ["C", 0.6667, 0.1667, 0.2269], ["C", 0.8333, 0.5, 0.2269], ["C", 0.0, 0.8333, 0.2269], ["C", 0.0, 0.3333, 0.2269], ["H", 0.1667, 0.6667, 0.2496], ["H", 0.3333, 0.0, 0.2496], ["H", 0.1667, 0.1667, 0.2496], ["H", 0.3333, 0.5, 0.2496], ["H", 0.5, 0.8333, 0.2496], ["H", 0.5, 0.3333, 0.2496], ["H", 0.6667, 0.6667, 0.2496], ["H", 0.8333, 0.0, 0.2496], ["H", 0.6667, 0.1667, 0.2496], ["H", 0.8333, 0.5, 0.2496], ["H", 0.0, 0.8333, 0.2496], ["H", 0.0, 0.3333, 0.2496], ["O", 0.3382, 0.688, 0.6169], ["Ta", 0.088, 0.1157, 0.8146], ["O", 0.8381, 0.1867, 0.6165], ["Ta", 0.3645, 0.578, 0.6979], ["O", 0.4574, 0.1189, 0.7165], ["Ca", 0.6849, 0.6409, 0.6455], ["O", 0.3929, 0.7471, 0.8998], ["O", 0.9812, 0.5065, 0.7455], ["O", 0.6506, 0.3216, 0.9661], ["O", 0.9929, 0.2323, 0.8011], ["O", 0.9284, 0.4339, 0.6687], ["O", 0.3036, 0.7117, 0.6855], ["Ta", 0.9727, 0.6412, 0.8701], ["O", 0.6857, 0.8727, 0.7774], ["O", 0.3531, 0.1681, 0.6155], ["O", 0.3846, 0.8523, 0.837], ["Ta", 0.2869, 0.3309, 0.8784], ["Ta", 0.8174, 0.3247, 0.6387], ["O", 0.7049, 0.302, 0.9056], ["O", 0.9838, 0.6635, 0.9097], ["O", 0.498, 0.9932, 0.9651], ["O", 0.6785, 0.4732, 0.6991], ["O", 0.9991, 0.0389, 0.9641], ["O", 0.5417, 0.6738, 0.7309], ["O", 0.6516, 0.1867, 0.6605], ["Ta", 0.8267, 0.2407, 0.8909], ["O", 0.5373, 0.2241, 0.8093], ["O", 0.1279, 0.2321, 0.8507], ["Ca", 0.8294, 0.9148, 0.87], ["O", 0.8388, 0.6843, 0.8562], ["O", 0.501, 0.493, 0.6162], ["O", 0.058, 0.6366, 0.8307], ["O", 0.1993, 0.7931, 0.7266], ["O", 0.4572, 0.3662, 0.8578], ["Ca", 0.1121, 0.1994, 0.6971], ["O", 0.8632, 0.6959, 0.6154], ["O", 0.8499, 0.9055, 0.9156], ["O", 0.4656, 0.4804, 0.9644], ["Ta", 0.0402, 0.8984, 0.641], ["O", 0.148, 0.8274, 0.8672], ["Ca", 0.513, 0.8421, 0.6475], ["Ta", 0.8123, 0.0309, 0.9381], ["O", 0.0458, 0.2603, 0.7395], ["O", 0.6821, 0.8624, 0.9638], ["O", 0.1111, 0.01, 0.7184], ["O", 0.9666, 0.4816, 0.6142], ["Ta", 0.2052, 0.8367, 0.8272], ["O", 0.687, 0.0463, 0.9124], ["Ta", 0.6227, 0.8669, 0.7396], ["Ta", 0.9737, 0.3276, 0.7659], ["Ta", 0.4727, 0.3482, 0.8179], ["O", 0.6061, 0.7802, 0.854], ["O", 0.472, 0.9151, 0.7485], ["Ta", 0.3874, 0.9163, 0.7074], ["O", 0.819, 0.9699, 0.7251], ["O", 0.1673, 0.8315, 0.964], ["O", 0.2487, 0.1801, 0.9014], ["Ca", 0.5056, 0.149, 0.936], ["O", 0.1888, 0.0064, 0.823], ["O", 0.9031, 0.9658, 0.8248], ["O", 0.0073, 0.5039, 0.9638], ["O", 0.3652, 0.9698, 0.6681], ["Ca", 0.5381, 0.1521, 0.7641], ["O", 0.8325, 0.1689, 0.967], ["O", 0.6647, 0.8258, 0.6177], ["O", 0.2171, 0.4276, 0.6764], ["O", 0.8338, 0.6777, 0.9638], ["O", 0.3283, 0.163, 0.9644], ["Ca", 0.079, 0.4244, 0.8337], ["O", 0.9804, 0.9913, 0.6145], ["Ca", 0.1556, 0.5534, 0.6453], ["O", 0.6635, 0.3347, 0.6165], ["O", 0.5114, 0.6436, 0.6722], ["Ca", 0.7755, 0.7409, 0.8019], ["Ca", 0.1896, 0.6758, 0.9354], ["O", 0.3368, 0.6576, 0.9652], ["Ta", 0.5036, 0.3272, 0.7105], ["O", 0.5616, 0.9153, 0.7002], ["Ca", 0.3981, 0.4658, 0.7614], ["Ca", 0.5003, 0.6616, 0.9358], ["Ta", 0.1695, 0.6557, 0.7566], ["Ca", 0.747, 0.0608, 0.811], ["O", 0.8914, 0.7493, 0.7513], ["O", 0.9596, 0.2162, 0.9149], ["O", 0.7949, 0.1377, 0.8571], ["Ta", 0.9656, 0.9421, 0.7432], ["O", 0.9488, 0.4397, 0.8728], ["O", 0.4454, 0.2652, 0.6691], ["O", 0.3196, 0.4551, 0.9085], ["O", 0.1331, 0.5012, 0.7859], ["O", 0.3021, 0.5307, 0.8533], ["O", 0.9249, 0.7691, 0.6692], ["Ca", 0.3088, 0.3313, 0.6415], ["Ta", 0.4667, 0.1335, 0.6446], ["O", 0.5001, 0.016, 0.6157], ["O", 0.363, 0.3898, 0.7137], ["Ca", 0.8148, 0.4864, 0.9395], ["O", 0.2832, 0.5909, 0.7385], ["O", 0.5754, 0.5256, 0.8006], ["Ta", 0.4194, 0.7267, 0.8622], ["O", 0.1406, 0.0713, 0.6602], ["O", 0.5212, 0.3429, 0.7502], ["O", 0.7728, 0.2086, 0.7702], ["O", 0.2927, 0.2877, 0.8006], ["Ca", 0.9151, 0.6175, 0.7058], ["O", 0.2087, 0.7948, 0.787], ["Ca", 0.0098, 0.8603, 0.9377], ["O", 0.1563, 0.3598, 0.6159], ["O", 0.162, 0.8526, 0.6174], ["O", 0.0548, 0.0415, 0.7767], ["Ca", 0.2304, 0.2794, 0.9441]]}, "structure_after_r2scan": {"lattice_angstrom": [[9.228, 5.328, 0.0], [-9.228, 5.328, 0.0], [0.0, 0.0, 47.161]], "sites_fractional": [["Si", 0.9958, 0.4971, 0.5796], ["Si", 0.1665, 0.8334, 0.5812], ["Si", 0.9978, 0.9987, 0.5805], ["Si", 0.1663, 0.3375, 0.5821], ["Si", 0.3345, 0.6672, 0.5824], ["Si", 0.3372, 0.1644, 0.5808], ["Si", 0.4994, 0.4986, 0.5815], ["Si", 0.6668, 0.829, 0.5832], ["Si", 0.5008, 0.9987, 0.5805], ["Si", 0.6667, 0.3367, 0.5799], ["Si", 0.8392, 0.6716, 0.5803], ["Si", 0.8349, 0.1668, 0.5806], ["C", 0.1655, 0.6658, 0.5688], ["C", 0.3339, 0.9977, 0.5677], ["C", 0.1685, 0.1678, 0.5694], ["C", 0.3341, 0.5014, 0.568], ["C", 0.5018, 0.8331, 0.5685], ["C", 0.4995, 0.3322, 0.5674], ["C", 0.668, 0.6656, 0.5681], ["C", 0.8314, 0.9989, 0.5684], ["C", 0.6675, 0.168, 0.5681], ["C", 0.8327, 0.5015, 0.567], ["C", 0.0038, 0.8366, 0.5667], ["C", 0.9994, 0.3324, 0.5671], ["Si", 0.1665, 0.6665, 0.5281], ["Si", 0.333, 0.9993, 0.5276], ["Si", 0.1673, 0.1671, 0.5283], ["Si", 0.3336, 0.5005, 0.5282], ["Si", 0.5005, 0.8328, 0.5282], ["Si", 0.4999, 0.3333, 0.5276], ["Si", 0.6666, 0.6665, 0.5281], ["Si", 0.8324, 0.9994, 0.528], ["Si", 0.6668, 0.1667, 0.5277], ["Si", 0.8328, 0.5002, 0.5273], ["Si", 0.0009, 0.8339, 0.5273], ["Si", 0.0001, 0.333, 0.5275], ["C", 0.1667, 0.5, 0.5145], ["C", 0.3333, 0.8333, 0.5145], ["C", 0.1667, 1.0, 0.5145], ["C", 0.3333, 0.3333, 0.5145], ["C", 0.5, 0.6667, 0.5145], ["C", 0.5, 0.1667, 0.5145], ["C", 0.6667, 0.5, 0.5145], ["C", 0.8333, 0.8333, 0.5145], ["C", 0.6667, 1.0, 0.5145], ["C", 0.8333, 0.3333, 0.5145], ["C", 0.0, 0.6667, 0.5145], ["C", 0.0, 0.1667, 0.5145], ["Si", 0.1667, 0.5, 0.4743], ["Si", 0.3333, 0.8333, 0.4743], ["Si", 0.1667, 1.0, 0.4743], ["Si", 0.3333, 0.3333, 0.4743], ["Si", 0.5, 0.6667, 0.4743], ["Si", 0.5, 0.1667, 0.4743], ["Si", 0.6667, 0.5, 0.4743], ["Si", 0.8333, 0.8333, 0.4743], ["Si", 0.6667, 1.0, 0.4743], ["Si", 0.8333, 0.3333, 0.4743], ["Si", 0.0, 0.6667, 0.4743], ["Si", 0.0, 0.1667, 0.4743], ["C", 0.1667, 0.6667, 0.4609], ["C", 0.3333, 0.0, 0.4609], ["C", 0.1667, 0.1667, 0.4609], ["C", 0.3333, 0.5, 0.4609], ["C", 0.5, 0.8333, 0.4609], ["C", 0.5, 0.3333, 0.4609], ["C", 0.6667, 0.6667, 0.4609], ["C", 0.8333, 0.0, 0.4609], ["C", 0.6667, 0.1667, 0.4609], ["C", 0.8333, 0.5, 0.4609], ["C", 0.0, 0.8333, 0.4609], ["C", 0.0, 0.3333, 0.4609], ["Si", 0.1667, 0.6667, 0.4209], ["Si", 0.3333, 0.0, 0.4209], ["Si", 0.1667, 0.1667, 0.4209], ["Si", 0.3333, 0.5, 0.4209], ["Si", 0.5, 0.8333, 0.4209], ["Si", 0.5, 0.3333, 0.4209], ["Si", 0.6667, 0.6667, 0.4209], ["Si", 0.8333, 0.0, 0.4209], ["Si", 0.6667, 0.1667, 0.4209], ["Si", 0.8333, 0.5, 0.4209], ["Si", 0.0, 0.8333, 0.4209], ["Si", 0.0, 0.3333, 0.4209], ["C", 1.0, 0.5, 0.4077], ["C", 0.1667, 0.8333, 0.4077], ["C", 0.0, 0.0, 0.4077], ["C", 0.1667, 0.3333, 0.4077], ["C", 0.3333, 0.6667, 0.4077], ["C", 0.3333, 0.1667, 0.4077], ["C", 0.5, 0.5, 0.4077], ["C", 0.6667, 0.8333, 0.4077], ["C", 0.5, 1.0, 0.4077], ["C", 0.6667, 0.3333, 0.4077], ["C", 0.8333, 0.6667, 0.4077], ["C", 0.8333, 0.1667, 0.4077], ["Si", 1.0, 0.5, 0.3675], ["Si", 0.1667, 0.8333, 0.3675], ["Si", 0.0, 0.0, 0.3675], ["Si", 0.1667, 0.3333, 0.3675], ["Si", 0.3333, 0.6667, 0.3675], ["Si", 0.3333, 0.1667, 0.3675], ["Si", 0.5, 0.5, 0.3675], ["Si", 0.6667, 0.8333, 0.3675], ["Si", 0.5, 1.0, 0.3675], ["Si", 0.6667, 0.3333, 0.3675], ["Si", 0.8333, 0.6667, 0.3675], ["Si", 0.8333, 0.1667, 0.3675], ["C", 0.1667, 0.6667, 0.3541], ["C", 0.3333, 0.0, 0.3541], ["C", 0.1667, 0.1667, 0.3541], ["C", 0.3333, 0.5, 0.3541], ["C", 0.5, 0.8333, 0.3541], ["C", 0.5, 0.3333, 0.3541], ["C", 0.6667, 0.6667, 0.3541], ["C", 0.8333, 0.0, 0.3541], ["C", 0.6667, 0.1667, 0.3541], ["C", 0.8333, 0.5, 0.3541], ["C", 0.0, 0.8333, 0.3541], ["C", 0.0, 0.3333, 0.3541], ["H", 0.1667, 0.6667, 0.3315], ["H", 0.3333, 0.0, 0.3315], ["H", 0.1667, 0.1667, 0.3315], ["H", 0.3333, 0.5, 0.3315], ["H", 0.5, 0.8333, 0.3315], ["H", 0.5, 0.3333, 0.3315], ["H", 0.6667, 0.6667, 0.3315], ["H", 0.8333, 0.0, 0.3315], ["H", 0.6667, 0.1667, 0.3315], ["H", 0.8333, 0.5, 0.3315], ["H", 0.0, 0.8333, 0.3315], ["H", 0.0, 0.3333, 0.3315], ["Si", 0.0024, 0.5029, 0.9986], ["Si", 0.1691, 0.8342, 0.9985], ["Si", 0.9971, 0.0043, 0.9992], ["Si", 0.1657, 0.3352, 0.0093], ["Si", 0.3343, 0.6664, 0.9997], ["Si", 0.3367, 0.1638, 0.9993], ["Si", 0.4947, 0.492, 0.9987], ["Si", 0.6659, 0.8347, 0.9999], ["Si", 0.4992, 0.997, 0.9987], ["Si", 0.6625, 0.3295, 0.0002], ["Si", 0.8321, 0.6675, 0.998], ["Si", 0.8288, 0.1652, 0.0012], ["C", 0.1677, 0.6671, 0.0129], ["C", 0.3333, 0.9985, 0.0132], ["C", 0.1672, 0.167, 0.0127], ["C", 0.3337, 0.5005, 0.0142], ["C", 0.4999, 0.8318, 0.0132], ["C", 0.4979, 0.3313, 0.0138], ["C", 0.6632, 0.6646, 0.0116], ["C", 0.8321, 1.0, 0.0138], ["C", 0.6648, 0.165, 0.0138], ["C", 0.8334, 0.5004, 0.0122], ["C", 0.0003, 0.8368, 0.0116], ["C", 0.9974, 0.3335, 0.0135], ["Si", 0.1669, 0.6675, 0.0528], ["Si", 0.334, 0.9997, 0.0529], ["Si", 0.1671, 0.1658, 0.0541], ["Si", 0.3344, 0.5011, 0.0544], ["Si", 0.4998, 0.8334, 0.053], ["Si", 0.5001, 0.3329, 0.0532], ["Si", 0.666, 0.6658, 0.0524], ["Si", 0.8322, 0.9988, 0.0535], ["Si", 0.6655, 0.1656, 0.0533], ["Si", 0.8335, 0.5007, 0.0525], ["Si", 0.9997, 0.8337, 0.0524], ["Si", 0.9986, 0.3338, 0.0543], ["C", 0.1667, 0.5, 0.0666], ["C", 0.3333, 0.8333, 0.0666], ["C", 0.1667, 1.0, 0.0666], ["C", 0.3333, 0.3333, 0.0666], ["C", 0.5, 0.6667, 0.0666], ["C", 0.5, 0.1667, 0.0666], ["C", 0.6667, 0.5, 0.0666], ["C", 0.8333, 0.8333, 0.0666], ["C", 0.6667, 1.0, 0.0666], ["C", 0.8333, 0.3333, 0.0666], ["C", 0.0, 0.6667, 0.0666], ["C", 0.0, 0.1667, 0.0666], ["Si", 0.1667, 0.5, 0.1068], ["Si", 0.3333, 0.8333, 0.1068], ["Si", 0.1667, 1.0, 0.1068], ["Si", 0.3333, 0.3333, 0.1068], ["Si", 0.5, 0.6667, 0.1068], ["Si", 0.5, 0.1667, 0.1068], ["Si", 0.6667, 0.5, 0.1068], ["Si", 0.8333, 0.8333, 0.1068], ["Si", 0.6667, 1.0, 0.1068], ["Si", 0.8333, 0.3333, 0.1068], ["Si", 0.0, 0.6667, 0.1068], ["Si", 0.0, 0.1667, 0.1068], ["C", 0.1667, 0.6667, 0.1201], ["C", 0.3333, 0.0, 0.1201], ["C", 0.1667, 0.1667, 0.1201], ["C", 0.3333, 0.5, 0.1201], ["C", 0.5, 0.8333, 0.1201], ["C", 0.5, 0.3333, 0.1201], ["C", 0.6667, 0.6667, 0.1201], ["C", 0.8333, 0.0, 0.1201], ["C", 0.6667, 0.1667, 0.1201], ["C", 0.8333, 0.5, 0.1201], ["C", 0.0, 0.8333, 0.1201], ["C", 0.0, 0.3333, 0.1201], ["Si", 0.1667, 0.6667, 0.1602], ["Si", 0.3333, 0.0, 0.1602], ["Si", 0.1667, 0.1667, 0.1602], ["Si", 0.3333, 0.5, 0.1602], ["Si", 0.5, 0.8333, 0.1602], ["Si", 0.5, 0.3333, 0.1602], ["Si", 0.6667, 0.6667, 0.1602], ["Si", 0.8333, 0.0, 0.1602], ["Si", 0.6667, 0.1667, 0.1602], ["Si", 0.8333, 0.5, 0.1602], ["Si", 0.0, 0.8333, 0.1602], ["Si", 0.0, 0.3333, 0.1602], ["C", 1.0, 0.5, 0.1734], ["C", 0.1667, 0.8333, 0.1734], ["C", 0.0, 0.0, 0.1734], ["C", 0.1667, 0.3333, 0.1734], ["C", 0.3333, 0.6667, 0.1734], ["C", 0.3333, 0.1667, 0.1734], ["C", 0.5, 0.5, 0.1734], ["C", 0.6667, 0.8333, 0.1734], ["C", 0.5, 1.0, 0.1734], ["C", 0.6667, 0.3333, 0.1734], ["C", 0.8333, 0.6667, 0.1734], ["C", 0.8333, 0.1667, 0.1734], ["Si", 1.0, 0.5, 0.2136], ["Si", 0.1667, 0.8333, 0.2136], ["Si", 0.0, 0.0, 0.2136], ["Si", 0.1667, 0.3333, 0.2136], ["Si", 0.3333, 0.6667, 0.2136], ["Si", 0.3333, 0.1667, 0.2136], ["Si", 0.5, 0.5, 0.2136], ["Si", 0.6667, 0.8333, 0.2136], ["Si", 0.5, 1.0, 0.2136], ["Si", 0.6667, 0.3333, 0.2136], ["Si", 0.8333, 0.6667, 0.2136], ["Si", 0.8333, 0.1667, 0.2136], ["C", 0.1667, 0.6667, 0.2269], ["C", 0.3333, 0.0, 0.2269], ["C", 0.1667, 0.1667, 0.2269], ["C", 0.3333, 0.5, 0.2269], ["C", 0.5, 0.8333, 0.2269], ["C", 0.5, 0.3333, 0.2269], ["C", 0.6667, 0.6667, 0.2269], ["C", 0.8333, 0.0, 0.2269], ["C", 0.6667, 0.1667, 0.2269], ["C", 0.8333, 0.5, 0.2269], ["C", 0.0, 0.8333, 0.2269], ["C", 0.0, 0.3333, 0.2269], ["H", 0.1667, 0.6667, 0.2496], ["H", 0.3333, 0.0, 0.2496], ["H", 0.1667, 0.1667, 0.2496], ["H", 0.3333, 0.5, 0.2496], ["H", 0.5, 0.8333, 0.2496], ["H", 0.5, 0.3333, 0.2496], ["H", 0.6667, 0.6667, 0.2496], ["H", 0.8333, 0.0, 0.2496], ["H", 0.6667, 0.1667, 0.2496], ["H", 0.8333, 0.5, 0.2496], ["H", 0.0, 0.8333, 0.2496], ["H", 0.0, 0.3333, 0.2496], ["O", 0.333, 0.6739, 0.6167], ["Ta", 0.069, 0.0693, 0.8156], ["O", 0.8369, 0.1788, 0.6163], ["Ta", 0.364, 0.5418, 0.6993], ["O", 0.4691, 0.0849, 0.7165], ["Ca", 0.6827, 0.631, 0.6429], ["O", 0.3802, 0.7146, 0.8997], ["O", 0.9704, 0.4552, 0.7421], ["O", 0.6485, 0.3178, 0.9663], ["O", 0.985, 0.1894, 0.8003], ["O", 0.9267, 0.4163, 0.6683], ["O", 0.3171, 0.686, 0.6855], ["Ta", 0.9755, 0.6168, 0.8716], ["O", 0.6682, 0.8263, 0.7813], ["O", 0.3564, 0.1589, 0.616], ["O", 0.3789, 0.8097, 0.8366], ["Ta", 0.2761, 0.2874, 0.8788], ["Ta", 0.8152, 0.3173, 0.6372], ["O", 0.708, 0.2893, 0.9069], ["O", 0.987, 0.6502, 0.9108], ["O", 0.5003, 0.9908, 0.965], ["O", 0.6699, 0.4224, 0.7053], ["O", 0.9966, 0.0306, 0.9641], ["O", 0.5322, 0.6307, 0.7338], ["O", 0.6468, 0.1774, 0.6592], ["Ta", 0.8281, 0.229, 0.8917], ["O", 0.5204, 0.1608, 0.8103], ["O", 0.1151, 0.1934, 0.8516], ["Ca", 0.8099, 0.9334, 0.8744], ["O", 0.8278, 0.6385, 0.858], ["O", 0.4974, 0.4854, 0.6156], ["O", 0.0478, 0.6047, 0.8304], ["O", 0.2177, 0.767, 0.7261], ["O", 0.4352, 0.3018, 0.8575], ["Ca", 0.1181, 0.1696, 0.6979], ["O", 0.8653, 0.6901, 0.6143], ["O", 0.8481, 0.8888, 0.9169], ["O", 0.4643, 0.4733, 0.9649], ["Ta", 0.0319, 0.8716, 0.6399], ["O", 0.1548, 0.7935, 0.8672], ["Ca", 0.5053, 0.8184, 0.6465], ["Ta", 0.8149, 0.0167, 0.9398], ["O", 0.0392, 0.2171, 0.7397], ["O", 0.6802, 0.8542, 0.9643], ["O", 0.147, 0.0089, 0.723], ["O", 0.9711, 0.4764, 0.6143], ["Ta", 0.2, 0.799, 0.8261], ["O", 0.6969, 0.0254, 0.9102], ["Ta", 0.6282, 0.824, 0.7425], ["Ta", 0.9647, 0.2888, 0.7646], ["Ta", 0.453, 0.2847, 0.8176], ["O", 0.6002, 0.7435, 0.8561], ["O", 0.4812, 0.8805, 0.7484], ["Ta", 0.4049, 0.8831, 0.7076], ["O", 0.826, 0.8991, 0.7287], ["O", 0.1703, 0.829, 0.9642], ["O", 0.2316, 0.1423, 0.9037], ["Ca", 0.4986, 0.1463, 0.9374], ["O", 0.1753, 0.965, 0.8244], ["O", 0.8852, 0.9345, 0.8296], ["O", 0.0101, 0.4986, 0.9644], ["O", 0.3749, 0.9398, 0.6686], ["Ca", 0.5277, 0.1039, 0.7646], ["O", 0.8324, 0.1621, 0.9666], ["O", 0.6638, 0.8157, 0.6175], ["O", 0.2133, 0.3975, 0.6775], ["O", 0.8347, 0.6721, 0.9637], ["O", 0.3268, 0.1574, 0.9651], ["Ca", 0.0665, 0.3867, 0.8329], ["O", 0.9838, 0.9825, 0.6151], ["Ca", 0.1569, 0.5259, 0.6451], ["O", 0.6725, 0.3419, 0.6159], ["O", 0.5092, 0.5999, 0.6735], ["Ca", 0.7207, 0.6886, 0.8208], ["Ca", 0.193, 0.6721, 0.9369], ["O", 0.3409, 0.6525, 0.9656], ["Ta", 0.4899, 0.2813, 0.7131], ["O", 0.5792, 0.8808, 0.7015], ["Ca", 0.3817, 0.4216, 0.7631], ["Ca", 0.5027, 0.6508, 0.9365], ["Ta", 0.1489, 0.6187, 0.7547], ["Ca", 0.7383, 0.0315, 0.8106], ["O", 0.9587, 0.7062, 0.7443], ["O", 0.9638, 0.204, 0.9146], ["O", 0.7949, 0.1344, 0.8564], ["Ta", 0.9892, 0.8911, 0.7434], ["O", 0.9621, 0.423, 0.8747], ["O", 0.4286, 0.2319, 0.6716], ["O", 0.3322, 0.4278, 0.9066], ["O", 0.1131, 0.4617, 0.7854], ["O", 0.2933, 0.4945, 0.8524], ["O", 0.9176, 0.7395, 0.6685], ["Ca", 0.3158, 0.3201, 0.6415], ["Ta", 0.4566, 0.1069, 0.6458], ["O", 0.4987, 0.0035, 0.6157], ["O", 0.3566, 0.3566, 0.7156], ["Ca", 0.8186, 0.4793, 0.9409], ["O", 0.2688, 0.5536, 0.7389], ["O", 0.5599, 0.469, 0.8036], ["Ta", 0.4083, 0.6873, 0.8627], ["O", 0.1363, 0.0364, 0.6613], ["O", 0.4868, 0.2836, 0.7535], ["O", 0.7647, 0.1677, 0.7701], ["O", 0.2736, 0.2352, 0.801], ["Ca", 0.9066, 0.5702, 0.7019], ["O", 0.2043, 0.7565, 0.7863], ["Ca", 0.0141, 0.8534, 0.9376], ["O", 0.1609, 0.3486, 0.6162], ["O", 0.1646, 0.8424, 0.6169], ["O", 0.026, 0.9685, 0.78], ["Ca", 0.2305, 0.2713, 0.9448]]}, "definitions": "The barrier for holes is the channel's valence edge less the insulator's, and that for electrons is the insulator's conduction edge less the channel's. By our own rule, the glass's valence edge passes over one filled level for every 20 anions, which in oxides usually puts it 0.2 to 0.7 eV under the highest, and with nitrogen can put it further. Its conduction edge passes over up to as many empty levels that are spread over fewer than ten atoms.", "run_times": ["r²SCAN and HSE06 on the channel's crystal (8 atoms): 8 s on 16 vCPUs (Intel Xeon).", "melt, quench and vibrations of the glass with PET-MAD, 6 runs (99 atoms): 1,443 to 1,589 s each on 4 vCPUs (AMD EPYC).", "r²SCAN relaxation of the glass in the DFT code, 6 runs (99 atoms): 167 to 569 s each on 16 vCPUs (AMD EPYC, Intel Xeon).", "levels of the glass in the DFT code, once with HSE06 and twice with dielectric-dependent PBE0, 6 runs (99 atoms): 236 to 443 s each on 16 vCPUs (AMD EPYC, Intel Xeon).", "melt and quench of the insulator on the channel with PET-MAD, 10 runs (279 atoms): 1,014 to 1,461 s each on 16 vCPUs (AMD EPYC).", "r²SCAN relaxation of the stack in the DFT code, 10 runs (375 atoms): 269 to 430 s each on 16 vCPUs (AMD EPYC, Intel Xeon)."]}